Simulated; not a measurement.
{"formula": "CuSe2", "space_group": "Pa-3", "property": "electric field gradients and quadrupole couplings", "method": {"name": "r²SCAN", "program": "dft", "known_error": "In our tests on 74 crystals, 83 quadrupole couplings of various elements lay typically 10% from the measured ones, and within 25% four times in five, though small ones can be far off."}, "notes": ["The gradients are for atoms at rest. Vzz is the tensor's principal value of largest size. A coupling is the size of eQVzz/h, for the isotope's tabulated quadrupole moment Q (Stone, IAEA, INDC(NDS)-0833, 2021).", "The remaining notes are on the crystal's structure and ground state.", "The measured crystal that matches it was made under high pressure, and may be only metastable at normal pressure.", "A real form can lie above another if it is made at high pressure or temperature. DFT can also misrank two forms, as r²SCAN puts rutile above anatase, and hcp Co above bcc."], "caution": "Some of these results are doubtful; see the notes after them.", "structure": {"cell": {"a": 6.132}, "sites": [["Cu", "4a", 0, 0, 0], ["Se", "8c", 0.3901, 0.3901, 0.3901]], "relaxed_in": "r²SCAN", "starting_structure": "a measured one from the Crystallography Open Database"}, "values": {"sites": {"Cu": {"Vzz_1e21_V_per_m2": 0.54, "asymmetry": 0.0, "Vzz_axis": "along ⟨111⟩", "isotope": "63Cu", "quadrupole_coupling_size_MHz": 2.87, "highest_NQR_line_MHz": 1.43}, "Se": {"Vzz_1e21_V_per_m2": 37.7, "asymmetry": 0.0}}}, "ground_state": {"method": "r²SCAN", "program": "dft", "energy_above_hull_meV_per_atom": 9, "magnetic_order": "none"}, "notes_on_the_results": {"notes": ["Among the atoms of Cu, Vzz lies along 4 different directions.", "By Löwdin's projections, Cu's d orbitals hold 9.66 electrons, and dxy + dx²−y² − (dxz + dyz)/2 − dz² is 0.00, with z along the axis of Vzz. These counts move charge from anions to cations, so they compare only between sites with like neighbours, and to about 0.03 electron. A positive imbalance makes Vzz more positive, but uneven p orbitals, which aren't counted, often outweigh it.", "At Se, a coarser mesh of k-points may change the gradient by up to a quarter, or by 0.04 × 10²¹ V/m² where it is small.", "The remaining notes are on the crystal's structure and ground state.", "Another structure of this formula, a measured one (COD 4105298) in space group Pnnm, lies 6 meV per atom below the crystal."]}, "run_times": {"this_property": ["r²SCAN single point with electric field gradients, 2 runs (12 atoms): 16 s (432 k-points) and 26 s (864 k-points) on 4 vCPUs (AMD EPYC).", "r²SCAN single point (12 atoms, 432 k-points): 30 s on 4 vCPUs (AMD EPYC).", "Together these used 4.8 vCPU-minutes."]}}